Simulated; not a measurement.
{"title": "NH₂* + H* → NH₃(g), at an adatom and the nearest rest atom (N–H and In–NH₂) on otherwise H-covered InN(0001)-2×2 with N adatoms", "sort": "recombinative desorption", "process": "epitaxy on InN from the vapour, or its doping, pretreatment or contamination", "equation": "NH₂* + H* → NH₃(g)", "surface": "H-covered InN(0001)-2×2 with N adatoms: the face that ends in In, with one adatom over a hollow and one rest atom in each 2×2 unit. Each dangling bond bears H, except at the reacting site. The site is an adatom and the nearest rest atom (N and In), of which the first bears H and the second NH₂. In the equation, * marks a group on the surface.", "series": [{"series": "recombinative desorption, as the crystal changes (reaction: NH₂* + H* → NH₃(g); face: (0001)-2×2 with N adatoms; cover of the other sites: H; site: an adatom and the nearest rest atom)", "what_changes": "the crystal", "here": "InN, at an adatom and the nearest rest atom (N–H and In–NH₂)"}, {"series": "recombinative desorption, as the reaction changes (crystal: InN; face: (0001)-2×2 with N adatoms; cover of the other sites: H; site: an adatom and the nearest rest atom)", "what_changes": "the reaction", "here": "NH₂* + H* → NH₃(g), at an adatom and the nearest rest atom (N–H and In–NH₂)"}, {"series": "recombinative desorption, as the face changes (reaction: NH₂* + H* → NH₃(g); crystal: InN; cover of the other sites: H)", "what_changes": "the face", "here": "(0001)-2×2 with N adatoms, at an adatom and the nearest rest atom (N–H and In–NH₂)"}], "method": {"slab": "The slab has 8 atomic layers, and was built at the bulk's r²SCAN+rVV10 lattice constants. Its lowest two layers are held, as is the underside's ending of H on three dangling bonds in four and BF₃ on the fourth. The top's reconstruction and cover were chosen, and weren't tested against others. For this record DFT relaxed all but the 45 held atoms of the slab's 128 (In₄₈B₃N₅₂H₁₆F₉), in a periodic cell of 12.25 by 12.25 Å at 120° (1.30 nm²) that is 27.5 Å high.", "dft": "Plane-wave PAW DFT in our DFT code, with a cutoff of 570 eV (around which the plane waves fade out), a 2×2 mesh of k-points shifted from Γ by 0.5 and 0.5 of a step, Gaussian smearing of 0.02 eV and a dipole correction. Each gas is one molecule in a box, at the same cutoff. Structures were converged on r²SCAN+rVV10's own forces, to 0.03 eV/Å unless a doubt says otherwise, by our optimiser, in which a learned potential only chooses the next point. Each energy is then a single point with a search for lower electronic states, magnetic ones included. The values in HSE06-D3(BJ), rev-vdW-DF2 and RPBE are such single points on r²SCAN+rVV10's structures, and not those methods' own minima or saddles. RPBE has no dispersion term, so can put a state that dispersion binds, as it does a large adsorbed molecule, far too high.", "search": "Paths were searched with the potential PET-MAD (PET-MAD-S 1.6, learned from r²SCAN without spin), with D3(BJ) added. From 1 choice of reacting atoms it relaxed 96 poses with the bonds half made, tried to climb from 2 of them to saddles, and drove the bonds from 10 other starts, and found 12 paths, repeats included. One of the lowest paths was then tried in DFT. Each saddle has a negative curvature in DFT, and was followed down on both sides. A lower path, or another reaction altogether, may exist.", "zero_point_terms": "They are harmonic, from the vibrations of 13 atoms at and around the reacting bonds, with all the others held. Each is for r²SCAN+rVV10's own states, and needn't suit a method whose value is between others.", "warnings": "The optimiser's points go through the program's interface for dynamics, which can warn of a trajectory's energy whenever the search jumps to an unrelated structure. A real change of electronic state at a given structure shows against its single point, and is then listed as a doubt."}, "known_errors": ["This sort of step missed our check against measurements. Against 6 measured barriers to the desorption of H₂ from Si, Ge and diamond, and of HCl and HBr from Ge, with zero-point terms added and the lowest of our mechanisms for each, r²SCAN+rVV10 was off by 0.33 eV on average (15% of their mean size), and too high in 4. On the same structures the error was 0.34 eV (15%) in HSE06-D3(BJ), 0.43 eV (19%) in rev-vdW-DF2, 0.49 eV (21%) in RPBE. Of 8 differences over 0.3 eV between those cases, r²SCAN+rVV10 had the right sign in 8, and was off by 0.63 eV (39%) on average. Most of the references rest on desorption peaks with an assumed prefactor, and are uncertain by about 15%. The largest misses, on diamond, are each for one mechanism. ", "In 94 random steps of this kind, a second search with two to four times the tries found a path more than 0.1 eV lower, or one with no barrier, in 6, where barriers averaged 1.0 eV. Six slower ones hadn't ended, and neither search can find a mechanism that wasn't among its routes.", "On our structures, mostly of non-metals, VASP's single points repeated 133 of r²SCAN+rVV10's barriers to 0.008 eV on average (1% of their mean size), and 159 reaction energies to 0.012 eV (1%). A finer k-mesh moved such values by under 0.01 eV on average (under 1%), and by 0.17 eV at most.", "Energies are electronic ones, extrapolated to no smearing, with no zero-point, thermal or entropy terms and no spin–orbit coupling. They hold for this slab and coverage, and the slab's size wasn't varied for this case."], "doubts": ["Some of these results are doubtful; see the notes after them."], "reacting_bonds": {"site_and_mechanism": "the two groups join and leave", "bonds_to_form": ["H125–N126"], "bonds_to_break": ["N119–H125"], "bonds_free_to_break_or_stay": ["In3–N126"]}, "outcome": "One saddle was found on the path. The path's largest rise is from the surface before the step to the products apart.", "values": [{"quantity": "barrier", "definition": "The energy of the saddle less that of the surface before the step.", "eV": {"r²SCAN+rVV10": 1.92, "HSE06-D3(BJ)": 1.98, "rev-vdW-DF2": 1.69, "RPBE": 1.66}, "agreement": "The slab's 3 methods with dispersion span 0.29 eV, or 15% of r²SCAN+rVV10's value.", "zero_point_term_to_add_eV": {"r²SCAN+rVV10": -0.11}}, {"quantity": "reverse barrier", "definition": "The energy of the saddle less that of the path's end.", "eV": {"r²SCAN+rVV10": 0.29, "HSE06-D3(BJ)": 0.3, "rev-vdW-DF2": 0.29, "RPBE": 0.34}, "agreement": "The slab's 3 methods with dispersion span 0.01 eV, or 3% of r²SCAN+rVV10's value.", "zero_point_term_to_add_eV": {"r²SCAN+rVV10": -0.16}}, {"quantity": "largest rise", "definition": "Each method's own largest rise from one state to a later one, between the reactants and the products, among the states that it calculated. In r²SCAN+rVV10 it's from the surface before the step to the products apart.", "eV": {"r²SCAN+rVV10": 2.8, "HSE06-D3(BJ)": 2.86, "rev-vdW-DF2": 2.42, "RPBE": 1.91}, "agreement": "The slab's 3 methods with dispersion span 0.44 eV, or 16% of r²SCAN+rVV10's value.", "zero_point_term_to_add_eV": {"r²SCAN+rVV10": -0.06}}, {"quantity": "reaction energy", "definition": "The energy of the products apart less that of the surface before the step. It's negative where the step releases energy. The surface after is the lowest of 2 relaxed forms.", "eV": {"r²SCAN+rVV10": 2.8, "HSE06-D3(BJ)": 2.86, "rev-vdW-DF2": 2.42, "RPBE": 1.91}, "agreement": "The slab's 3 methods with dispersion agree on the sign, and span 0.44 eV, or 16% of r²SCAN+rVV10's value. RPBE, without dispersion, has the same sign as r²SCAN+rVV10.", "zero_point_term_to_add_eV": {"r²SCAN+rVV10": -0.06}}, {"quantity": "reaction energy before anything leaves", "definition": "The energy of the path's end less that of the surface before the step.", "eV": {"r²SCAN+rVV10": 1.63, "HSE06-D3(BJ)": 1.68, "rev-vdW-DF2": 1.4, "RPBE": 1.31}, "agreement": "The slab's 3 methods with dispersion agree on the sign, and span 0.28 eV, or 17% of r²SCAN+rVV10's value. RPBE, without dispersion, has the same sign as r²SCAN+rVV10.", "zero_point_term_to_add_eV": {"r²SCAN+rVV10": 0.04}}, {"quantity": "desorption energy of what leaves", "definition": "The energy of the products apart less that of the path's end. It includes the surface's relaxation afterwards, and no barrier to it was searched for.", "eV": {"r²SCAN+rVV10": 1.17, "HSE06-D3(BJ)": 1.18, "rev-vdW-DF2": 1.01, "RPBE": 0.6}, "agreement": "The slab's 3 methods with dispersion agree on the sign, and span 0.17 eV, or 15% of r²SCAN+rVV10's value. RPBE, without dispersion, has the same sign as r²SCAN+rVV10.", "zero_point_term_to_add_eV": {"r²SCAN+rVV10": -0.1}}], "rate_constants": {"about": "log₁₀ of rates in s⁻¹ over one saddle at one site, by harmonic transition-state theory. Each takes its method's energies, and r²SCAN+rVV10's quantum vibrations of the atoms that the zero-point terms cover, with those under 50 cm⁻¹ raised to that. The spread is that of the methods with dispersion. It isn't the whole error, since tunnelling, other paths, anharmonic motion and the other atoms' entropy are left out. None is given where a barrier is too low for the theory, or from a molecule that the method binds by under 3kT. They haven't been checked against measurements, and aren't rates of growth or etching.", "tables": [{"of": "From the surface before the step over the saddle. The products lie above this saddle, so the whole step can be far slower.", "rates": [{"celsius": 400, "log10_per_second": {"r²SCAN+rVV10": -0.5, "HSE06-D3(BJ)": -1.0, "rev-vdW-DF2": 1.1, "RPBE": 1.4}, "spread_in_decades": 2.1}, {"celsius": 550, "log10_per_second": {"r²SCAN+rVV10": 1.9, "HSE06-D3(BJ)": 1.6, "rev-vdW-DF2": 3.3, "RPBE": 3.5}, "spread_in_decades": 1.7}, {"celsius": 700, "log10_per_second": {"r²SCAN+rVV10": 3.7, "HSE06-D3(BJ)": 3.3, "rev-vdW-DF2": 4.8, "RPBE": 5.0}, "spread_in_decades": 1.5}]}, {"of": "Backwards from the path's end over the saddle. The molecule can desorb instead, so this doesn't rank gases by how readily they react.", "rates": [{"celsius": 400, "log10_per_second": {"r²SCAN+rVV10": 11.3, "HSE06-D3(BJ)": 11.2, "rev-vdW-DF2": 11.3, "RPBE": 10.8}, "spread_in_decades": 0.1}, {"celsius": 550, "log10_per_second": {"r²SCAN+rVV10": 11.5, "HSE06-D3(BJ)": 11.4, "rev-vdW-DF2": 11.5, "RPBE": 11.1}, "spread_in_decades": 0.1}, {"celsius": 700, "log10_per_second": {"r²SCAN+rVV10": 11.6, "HSE06-D3(BJ)": 11.6, "rev-vdW-DF2": 11.6, "RPBE": 11.3}, "spread_in_decades": 0.0}]}]}, "states": {"about": "All of these are r²SCAN+rVV10's, unless a key names another method. An atom's number is its place in the cell, and a bonded neighbour is any atom within about 1.3 times the sum of the covalent radii, which at a saddle can be a mere contact. Energies count from the surface before the step, with any arriving gas far away. An imaginary wavenumber is from DFT's curvature along a direction that the optimiser's model gave, so its size is a lower limit. Stiff vibrations are the harmonic ones above 1300 cm⁻¹, of the atoms around the reacting bonds alone. A slab's gap and edges are those of the whole thin slab at its k-points, surface states and underside included, so they aren't the material's own. Those points omit Γ, so they can overstate even the slab's gap, and serve only to compare states. Where a molecule has no bound empty level, its LUMO is a state of its box. The dipole is the whole cell's, and is positive where its positive end is on top.", "in_order": [{"state": "the surface before the step", "is": "a minimum", "energy_eV": 0.0, "lengths_Å": {"H125–N126": 4.06, "N119–H125": 1.02, "In3–N126": 2.2}, "stiff_vibrations_per_cm": [1546, 3427, 3465, 3517], "bonded_neighbours_Å": {"In3": "N13 2.12, N17 2.12, N15 2.13, N126 2.20", "N119": "H125 1.02, In6 2.26, In7 2.26, In10 2.27", "H125": "N119 1.02", "N126": "H128 1.02, H127 1.02, In3 2.20, In1 2.50"}, "bader_charges_e": {"In3": 1.57, "N119": -1.36, "H125": 0.34, "N126": -1.26}, "gap_eV": {"r²SCAN+rVV10": 1.14, "HSE06-D3(BJ)": 1.74}, "band_edges_from_the_vacuum_eV": {"r²SCAN+rVV10": {"highest_filled": -4.94, "lowest_empty": -3.81}, "HSE06-D3(BJ)": {"highest_filled": -5.32, "lowest_empty": -3.57}}, "dipole_e_Å": 1.98}, {"state": "the path's start", "is": "a minimum", "energy_eV": 0.01, "lengths_Å": {"H125–N126": 3.39, "N119–H125": 1.02, "In3–N126": 2.2}, "other_bonds_since_the_reactants": "In7–N126 formed, and In1–N126 parted"}, {"state": "the saddle", "is": "a saddle", "energy_eV": 1.92, "lengths_Å": {"H125–N126": 1.28, "N119–H125": 1.43, "In3–N126": 2.32}, "angles_deg": {"N119–H125–N126": 164, "In3–N126–H125": 112}, "imaginary_wavenumber_per_cm": 1315, "stiff_vibrations_per_cm": [1360, 1498, 1583, 3435, 3512], "bonded_neighbours_Å": {"In3": "N17 2.09, N15 2.13, N13 2.13, N126 2.32", "N119": "In7 2.20, In6 2.20, In10 2.35", "H125": "N126 1.28", "N126": "H127 1.02, H128 1.02, H125 1.28, In3 2.32"}, "bader_charges_e": {"In3": 1.56, "N119": -1.4, "H125": 0.47, "N126": -1.2}, "gap_eV": {"r²SCAN+rVV10": 0.48, "HSE06-D3(BJ)": 1.09}, "dipole_e_Å": 1.86, "other_bonds_since_the_reactants": "In1–N126 parted"}, {"state": "the path's end", "is": "a minimum", "energy_eV": 1.63, "lengths_Å": {"H125–N126": 1.03, "N119–H125": 2.46, "In3–N126": 2.38}, "stiff_vibrations_per_cm": [1647, 1659, 3236, 3483, 3551], "bonded_neighbours_Å": {"In3": "N17 2.08, N13 2.10, N15 2.10, N126 2.38", "N119": "In6 2.20, In7 2.20, In10 2.25", "H125": "N126 1.03", "N126": "H128 1.02, H127 1.02, H125 1.03, In3 2.38"}, "bader_charges_e": {"In3": 1.56, "N119": -1.33, "H125": 0.44, "N126": -1.15}, "gap_eV": {"r²SCAN+rVV10": 0.32, "HSE06-D3(BJ)": 0.83}, "dipole_e_Å": 1.98, "other_bonds_since_the_reactants": "In1–N126 parted"}, {"state": "the surface after the step", "is": "a minimum", "bonded_neighbours_Å": {"In3": "N17 2.06, N15 2.07, N13 2.07", "N119": "In6 2.19, In7 2.20, In10 2.21"}, "bader_charges_e": {"In3": 1.45, "N119": -1.26}, "gap_eV": {"r²SCAN+rVV10": 0.08, "HSE06-D3(BJ)": 0.66}, "band_edges_from_the_vacuum_eV": {"HSE06-D3(BJ)": {"highest_filled": -4.83, "lowest_empty": -4.17}}, "dipole_e_Å": 1.65}, {"state": "the leaving gas", "is": "a molecule of NH₃", "lengths_Å": {"H125–N126": 1.01}, "stiff_vibrations_per_cm": [1668, 1670, 3476, 3592, 3594], "bonded_neighbours_Å": {"H125": "N126 1.01", "N126": "H127 1.01, H125 1.01, H128 1.01"}, "bader_charges_e": {"H125": 0.35, "N126": -1.05}, "homo_lumo_gap_eV": {"r²SCAN+rVV10": 6.23, "HSE06-D3(BJ)": 6.76}}]}, "structures": {"about": "Positions in Å of the reacting groups and the atoms that hold them, with the vacuum along +z. The slab is periodic in its plane, so two bonded atoms may be printed a cell apart. The minima and saddles are r²SCAN+rVV10's.", "the path's start": "In3 1.01 1.88 17.13; In6 4.07 3.68 17.27; In7 1.16 5.16 17.47; In10 3.98 6.90 17.31; N13 1.99 0.08 16.54; N15 -1.00 1.77 16.44; N17 2.12 3.53 16.39; N119 3.15 5.26 18.58; H125 3.22 5.27 19.60; N126 0.67 3.15 18.90; H127 -0.13 2.92 19.48; H128 1.46 3.21 19.54", "the saddle": "In3 1.08 1.87 17.16; In6 3.98 3.67 17.24; In7 1.19 5.29 17.24; In10 3.93 6.81 17.45; N13 2.00 0.06 16.53; N15 -0.95 1.76 16.53; N17 2.03 3.51 16.29; N119 2.91 5.04 18.59; H125 2.24 3.88 19.11; N126 1.61 2.78 19.23; H127 0.79 2.97 19.80; H128 2.18 2.17 19.80", "the path's end": "In3 1.04 1.80 16.99; In6 4.00 3.72 17.35; In7 1.22 5.32 17.35; In10 3.96 6.86 17.42; N13 2.02 0.01 16.48; N15 -1.00 1.76 16.48; N17 2.03 3.52 16.40; N119 3.01 5.21 18.63; H125 1.83 3.17 19.36; N126 1.32 2.28 19.31; H127 0.44 2.40 19.81; H128 1.86 1.59 19.81"}, "notes_on_the_results": {"doubts": ["The single point of the surface after the step has a force of 0.11 eV/Å, where the run that made its structure had 0.01."]}, "run_times": ["relaxations with the learned potential PET-MAD and D3(BJ) (128 atoms): 67 s on 8 vCPUs (AMD EPYC).", "search for the step's paths with the learned potential PET-MAD and D3(BJ) (128 atoms): 709 s on 16 vCPUs (Intel Xeon).", "r²SCAN+rVV10 relaxation in our DFT code, with the learned potential PET-MAD choosing the steps, 3 runs (124 to 128 atoms): 215 to 370 s each on 16 vCPUs (AMD EPYC, Intel Xeon).", "r²SCAN+rVV10 single point in our DFT code, with a search for lower electronic states, 7 runs (124 to 128 atoms): 216 to 840 s each on 16 vCPUs (AMD EPYC, Intel Xeon).", "r²SCAN+rVV10 search for saddles and their ends in our DFT code, with the learned potential PET-MAD choosing the steps (128 atoms): 799 s on 16 vCPUs (AMD EPYC).", "r²SCAN+rVV10 relaxation of a molecule in our DFT code, with the learned potential PET-MAD choosing the steps (4 atoms): 24 s on 8 vCPUs (Intel Xeon).", "r²SCAN+rVV10 single point of a molecule in our DFT code, with a search for lower electronic states (4 atoms): 20 s on 8 vCPUs (AMD EPYC).", "rev-vdW-DF2 single point of a molecule in our DFT code, with a search for lower electronic states (4 atoms): 30 s on 8 vCPUs (Intel Xeon).", "RPBE single point of a molecule in our DFT code, with a search for lower electronic states (4 atoms): 7 s on 8 vCPUs (AMD EPYC).", "HSE06-D3(BJ) single point of a molecule in our DFT code, with a search for lower electronic states (4 atoms): 13 s on 8 vCPUs (AMD EPYC).", "rev-vdW-DF2 single point in our DFT code, with a search for lower electronic states (128 atoms): 364 s on 16 vCPUs (Intel Xeon).", "RPBE single point in our DFT code, with a search for lower electronic states (128 atoms): 147 s on 16 vCPUs (AMD EPYC).", "HSE06-D3(BJ) single point in our DFT code, with a search for lower electronic states (128 atoms): 999 s on 16 vCPUs (AMD EPYC).", "rev-vdW-DF2 single points on 3 structures in our DFT code, with a search for lower electronic states (128 atoms): 894 s on 16 vCPUs (AMD EPYC).", "RPBE single points on 3 structures in our DFT code, with a search for lower electronic states (128 atoms): 1,129 s on 16 vCPUs (Intel Xeon).", "a run of our DFT code that needed more memory (124 atoms): 883 s on 16 vCPUs (AMD EPYC).", "HSE06-D3(BJ) single points on 3 structures in our DFT code, with a search for lower electronic states (128 atoms): 113 s on one H100.", "r²SCAN+rVV10 force constants by finite differences in our DFT code, 4 runs (124 to 128 atoms): 2,200 to 2,770 s each on 16 vCPUs (Intel Xeon).", "r²SCAN+rVV10 force constants by finite differences in our DFT code (4 atoms): 48 s on 8 vCPUs (AMD EPYC)."]}